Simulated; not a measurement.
{"formula": "MgPd3Zn3", "space_group": "R-3m", "property": "Bader charges", "method": {"name": "r²SCAN, with Bader's analysis of the density", "program": "our DFT code", "known_error": "In our tests on over 100 crystals, our DFT code's and VASP's mean charges of an element differed by 0.01 e in the median, and by about 0.3 e at most, in perchlorates, where our DFT code's match a calculation with all the electrons."}, "notes": ["A Bader charge is not an oxidation state: in a salt it's usually smaller, and in an alloy it also counts how the atoms share the space.", "Our own script averages the atoms' charges, and gives any maximum of the density on a bond between two like atoms of a non-metal or metalloid to those atoms.", "Electrons between the atoms, as in an electride, count as an atom's unless the density has a maximum there."], "values": {"mean_charges_e": {"Mg": 1.58, "Pd": -0.85, "Zn": 0.33}, "mean_basin_volumes_Å3": {"Mg": 5.9, "Pd": 20.6, "Zn": 14.3}}, "structure": {"cell": {"a": 8.614, "c": 5.165}, "sites": [["Mg", "3a", 0, 0, 0], ["Pd", "9d", 0.5, 0, 0.5], ["Zn", "9e", 0.5, 0, 0]], "relaxed_in": "r²SCAN", "starting_structure": "a calculated one from the Alexandria database"}, "ground_state": {"method": "r²SCAN", "program": "our DFT code", "energy_above_hull_meV_per_atom": 58, "magnetic_order": "none"}, "run_times": {"this_property": ["Our DFT code, r²SCAN single point with Bader charges (7 atoms, 10×10×10 k-mesh): 22 s on 4 vCPUs (AMD EPYC)."]}}